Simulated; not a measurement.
{"formula": "SnF4", "space_group": "I4/mmm", "property": "refractive index and optical absorption", "method": {"name": "r²SCAN+rVV10 by independent particles, moved to HSE06's gap, without excitons, local fields, phonons or spin–orbit coupling", "program": "dft", "known_error": "In our tests on 54 crystals with direct gaps over 1.2 eV, it missed the refractive index measured below the gap by 3% on average, while Abbe numbers were about a quarter too high, and absorption near the edge was often only half the measured."}, "notes": ["Local fields would lower the index and the absorption most for light polarised perpendicular to its layers. In our tests on four layered semiconductors, that index less the one within the layers was 0.2 to 0.6 too high, so a large birefringence may be half the real one, and a small one many times too small or of the wrong sign.", "The onsets rest on HSE06's gap, which is too narrow in such halides, and leave out excitons, which lower a real edge and so take back part of that error. In our tests on five, that gap lay from 1.5 eV under the measured edge of absorption to 0.3 above it.", "The remaining notes are on the crystal's structure and ground state.", "The gap of a halide in r²SCAN+rVV10 is typically 25 to 35% too narrow, by our tests."], "caution": "The crystal's structure or ground state is in some doubt; see the notes after the results.", "structure": {"cell": {"a": 4.062, "c": 7.671}, "sites": [["Sn", "2a", 0, 0, 0], ["F", "4c", 0, 0.5, 0], ["F", "4e", 0, 0, 0.2462]], "relaxed_in": "r²SCAN+rVV10", "starting_structure": "a measured one from the Crystallography Open Database"}, "values": {"refractive_index_at_long_wavelengths": 1.52, "electronic_permittivity": 2.31, "refractive_index_at_589_nm": 1.53, "refractive_index_at_589_nm_by_polarisation": {"across c": 1.51, "along c": 1.57}, "birefringence_at_long_wavelengths": 0.062, "birefringence_at_589_nm": 0.065, "abbe_number": 68, "onset_of_direct_absorption_at_1_per_μm_eV": 5.88, "onset_above_band_gap_eV": 0.21, "onset_of_direct_absorption_at_10_per_μm_eV": 7.0, "direct_absorption_at_589_nm_per_μm": 0, "efficiency_of_an_ideal_solar_cell_0.5_μm_thick_by_direct_absorption_percent": 0.0}, "ground_state": {"method": "r²SCAN+rVV10", "program": "dft", "energy_above_hull_meV_per_atom": 0, "magnetic_order": "none"}, "notes_on_the_results": {"notes": ["Every transition is moved up by 1.47 eV, which makes the least direct gap 5.86 eV, as in HSE06. The band gap in HSE06 is 5.67 eV, and without phonons nothing is absorbed between the two.", "The transition across r²SCAN+rVV10's least direct gap, at Γ, is allowed: its Kane energy 2|p|²/m is 1.6 eV, as a mean over polarisations (2.3 across c and 0.00 along c). That is summed over the 2 transitions within about 0.03 eV of the lowest.", "Some polarisation reaches 1 per μm at 5.87 eV, and at 6.59 eV all of them do, a spread of 0.72 eV. By axis, it is first reached at 5.87 eV across c and 6.59 eV along c.", "Up to 13 eV, the mean ε₂, smoothed, has peaks of 1.8 at 9.2 eV and 2.0 at 12.4 eV.", "The remaining notes are on the crystal's structure and ground state.", "Learned potentials relaxed some other structures of this formula and put them higher, and DFT didn't calculate them, so one may still be lower."]}, "run_times": {"this_property": ["HSE06 single point with band energies (5 atoms, 75 k-points, bands at 1 k-point): 5 s on 16 vCPUs (AMD EPYC).", "r²SCAN+rVV10 single point with independent-particle optics, 2 runs (5 atoms, 245 k-points): 4 s (1 k-point for the optics, 10 empty bands) and 19 s (15 empty bands) on 4 vCPUs.", "Together these used 2.9 vCPU-minutes."]}}